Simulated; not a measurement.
{"formula": "Y2CBr2", "space_group": "P-3m1", "property": "one free layer's structure and bands, and the energy to peel it off the crystal", "method": {"name": "r²SCAN+rVV10, with HSE06 for the gap that is marked so", "program": "dft", "known_error": "In our tests its exfoliation energies lay within the wide scatter of measurements for three crystals and 35% under the one measurement for a fourth, the gaps of 11 monolayers were on average a fifth narrower than tunnelling spectra give on a substrate (which itself narrows them), and the ionisation energies of three dichalcogenides were within 0.15 eV of the usual values on a substrate, so that with the narrow gaps their affinities came out 0.4 to 0.6 eV too large, while wide-gap BN's ionisation energy was 1.5 eV too small. Those tests were all without HSE06."}, "notes": ["The layer's values leave out spin–orbit coupling.", "The shortest contact between the crystal's layers is Br–Br.", "The layer was relaxed with about 14 Å of vacuum between its images, keeping its symmetry, and wasn't tested for distortions or unstable vibrations. Its cell is converged to about 0.3% by its stress, with any steps made between relaxations in fixed cells.", "The space group and the ground state are the bulk crystal's, as are the sizes of the errors in the later notes, though their warnings about the method hold for the layer too.", "The remaining notes are on the crystal's structure and ground state.", "The gap in r²SCAN+rVV10 is typically 20 to 30% too narrow, by our tests."], "caution": "Some of these results are doubtful; see the notes after them.", "values": {"exfoliation_energy_meV_per_Å2": 14.8, "exfoliation_energy_meV_per_atom": 36, "exfoliation_energy_from_a_better_stacking_meV_per_Å2": 15.0, "layer_band_gap_eV": 1.18, "layer_gap_is_direct": null, "layer_least_direct_gap_eV": 1.22, "layer_least_direct_gap_at": "M", "layer_band_gap_hse06_eV": 1.61, "layer_ionisation_energy_eV": 5.88, "layer_electron_affinity_eV": 4.7, "layer_magnetic_order": "none", "layer_thickness_between_outermost_nuclei_Å": 6.51, "layer_strain_when_freed_percent": 0.0, "layer_spacing_in_the_crystal_Å": 9.73, "shortest_contact_between_layers_Å": 3.88}, "structure": {"free_layer": {"layer_group_in_its_standard_setting": "p-3m1", "cell": {"a": 3.75, "b": 3.75, "gamma": 120.0}, "columns": ["element", "x", "y", "height_Å"], "atoms": [["Y", 0.3333, 0.6667, -1.332], ["Y", 0.6667, 0.3333, 1.332], ["C", 0.0, 0.0, 0.0], ["Br", 0.6667, 0.3333, -3.253], ["Br", 0.3333, 0.6667, 3.253]], "relaxed_in": "r²SCAN+rVV10"}, "bulk_crystal": {"cell": {"a": 3.75, "c": 9.727}, "sites": [["Y", "2d", "1/3", "2/3", 0.1369], ["C", "1a", 0, 0, 0], ["Br", "2d", "1/3", "2/3", 0.6658]], "relaxed_in": "r²SCAN+rVV10", "starting_structure": "a calculated one, made by putting other elements into a structure from the Materials Project or the Crystallography Open Database and relaxing it with the learned potential PET-OMat"}}, "ground_state": {"method": "r²SCAN+rVV10", "program": "dft", "energy_above_hull_meV_per_atom": 0, "magnetic_order": "none"}, "notes_on_the_results": {"notes": ["By an estimate from runs of rigid layers, the crystal would gain 0.2 meV/Å² by sliding its layers to another stacking.", "The layer's gap comes out indirect, with its valence top at Γ and its conduction bottom at M, but by under 0.1 eV, too little for the method to settle.", "In HSE06, by the DFT code, at the same positions and without spin–orbit coupling, the layer's gap is 1.61 eV, direct or nearly so. The crystal's gap in HSE06 is 1.54 eV."]}, "run_times": {"this_property": ["r²SCAN+rVV10 single point, 6 runs (5 atoms): from 5 s to 7 s (both of those: 108 k-points) on 4 vCPUs (Intel Xeon), summing to 35 s.", "r²SCAN+rVV10 relaxation in a fixed cell (5 atoms, 36 k-points, cell with vacuum, 4 steps): 11 s on 4 vCPUs (Intel Xeon).", "r²SCAN+rVV10 single point with band energies, 3 runs (5 atoms, 36 k-points, cell with vacuum): from 8 s (bands at 44 k-points) to 11 s (bands at 49 k-points) on 4 vCPUs, summing to 29 s.", "HSE06 single point with band energies, 2 runs (5 atoms): 14 s (98 k-points, bands at 3 k-points, cell with vacuum) and 53 s (144 k-points, bands at 2 k-points) on 16 vCPUs (Intel Xeon).", "Together these used 23 vCPU-minutes."]}}